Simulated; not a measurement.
{"formula": "Mg5NiAu6", "space_group": "Immm", "property": "Mössbauer parameters", "of": {"nucleus": "197Au"}, "method": {"name": "r²SCAN", "program": "dft", "known_error": "Those of linear gold(I) were 11 to 38% too small, and those of square-planar gold(III) up to 1.9 mm/s off, most of all where the measured one is near zero."}, "notes": ["Spin–orbit coupling is left out, which can move the gradients at and beside Au. In our tests it moved some heavy elements' by next to nothing, and Bi's in Bi₂Se₃ by over half.", "The line was fitted to shifts from −1.47 to +2.45 mm/s, so one outside that range may be further off."], "structure": {"cell": {"a": 4.512, "b": 6.587, "c": 13.525}, "sites": [["Mg", "2a", 0, 0, 0], ["Mg", "4i", 0, 0, 0.3296], ["Mg", "4j", 0.5, 0, 0.1657], ["Ni", "2d", 0.5, 0, 0.5], ["Au", "4h", 0, 0.2351, 0.5], ["Au", "8l", 0, 0.259, 0.1602]], "relaxed_in": "r²SCAN", "starting_structure": "a calculated one from the Alexandria database"}, "values": {"sites": {"Au1": {"isomer_shift_mm_per_s": null, "quadrupole_splitting_mm_per_s": -1.11, "Vzz_1e21_V_per_m2": -10.1, "asymmetry": 0.42, "Vzz_axis": "along a"}, "Au2": {"isomer_shift_mm_per_s": null, "quadrupole_splitting_mm_per_s": -1.0, "Vzz_1e21_V_per_m2": -9.39, "asymmetry": 0.04, "Vzz_axis": "along its bonds to Mg and Ni"}}}, "ground_state": {"method": "r²SCAN", "program": "dft", "energy_above_hull_meV_per_atom": 39, "magnetic_order": "none"}, "notes_on_the_results": {"notes": ["The parameters are for atoms at rest. Velocities are for the γ ray of 77.3 keV. The splitting has the sign of eQVzz, for the ground level's tabulated quadrupole moment Q of +547 mb (Stone, IAEA, INDC(NDS)-0833, 2021). A site's number counts its element's sites in the structure's order.", "At Au1 the isomer shift comes out as +3.36 mm/s.", "At Au2 the isomer shift comes out as +4.01 mm/s.", "By Löwdin's projections in the DFT code, Au1's d orbitals hold 9.81 electrons, and dxy + dx²−y² − (dxz + dyz)/2 − dz² is +0.01, with z along the axis of Vzz; Au2's d orbitals hold 9.82 electrons, and dxy + dx²−y² − (dxz + dyz)/2 − dz² is +0.01, with z along the axis of Vzz. These counts move charge from anions to cations, so they compare only between sites with like neighbours, and to about 0.03 electron. A positive imbalance makes Vzz more positive, but uneven p orbitals, which aren't counted, often outweigh it.", "The isomer shift is against a source in Pt, from the density at the nucleus by a straight line that is fitted to the measured shifts of 12 sites. It misses those by nearly a fifth of their range, so the shift isn't given as a value."]}, "run_times": {"this_property": ["r²SCAN single point with electric field gradients (12 atoms, 960 k-points): 73 s on 4 vCPUs (Intel Xeon).", "r²SCAN single point with electric field gradients on a coarser k-mesh as a check (12 atoms, 480 k-points): 40 s on 4 vCPUs (Intel Xeon).", "r²SCAN single point (12 atoms, 480 k-points): 37 s on 16 vCPUs (Intel Xeon).", "Together these used 17 vCPU-minutes."]}}